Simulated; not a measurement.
{"formula": "NiSCl", "space_group": "Pmmn", "property": "relaxed structure and formation energy", "method": {"name": "r²SCAN+rVV10", "program": "dft", "known_error": "On layered crystals in our tests, it missed measured formation enthalpies by 0.08 eV per atom and volumes by 1.9% on average. Its competing phases and elements may have used any of our builds. Put on one zero, their energies agreed within 0.13 meV per atom in nine of ten, but about one magnetic run in fifty ended in another state."}, "notes": ["A learned potential took the relaxation's first steps, and DFT finished it. No distortion of lower symmetry was looked for, except any that an order of spins or orbitals brings, so the crystal may be unstable against one.", "The hull is built from a list of measured and predicted phases of these elements, in the same method. Most of those were relaxed by a learned potential and then loosely by DFT, which in a few left the potential's cell as it was.", "In our tests the cohesive energies of 22 transition metals missed by 0.4 eV per atom on average, and a compound carries its elements' errors in proportion.", "The states at the Fermi level are averaged over about 0.1 eV.", "Our list of phases has no other structure of this formula, so none was compared.", "Without a U, r²SCAN+rVV10 can turn an insulating oxide or halide with moments into a metal.", "r²SCAN+rVV10 can give a metal moments that are too large, or that the real one lacks, and can choose the wrong order."], "values": {"formation_energy_eV_per_atom": -0.641, "energy_above_hull_meV_per_atom": 154, "cohesive_energy_eV_per_atom": 3.74, "band_gap_eV": 0.0, "states_at_fermi_level_per_eV_per_atom": 0.33, "unenhanced_sommerfeld_coefficient_mJ_per_K2_per_mol_of_atoms": 0.79, "density_g_per_cm3": 3.9, "volume_Å3_per_atom": 17.9, "magnetic_order": "antiferromagnetic", "kind_of_order_is_decided_in_this_method": true, "net_moment_μB_per_formula_unit": 0.0, "dimensions_of_bonding": 2, "is_polar": false, "nearest_neighbours_Å": {"Ni–S": 2.21, "Ni–Cl": 2.25}, "neighbours": {"Ni": "4 S (2 at 2.21 and 2 at 2.42 Å) and 2 Cl at 2.25 Å [NiS₄Cl₂ octahedron, angles 86 to 94°]", "S": "4 Ni (2 at 2.21 and 2 at 2.42 Å)", "Cl": "2 Ni at 2.25 Å (92° apart)"}, "shortest_distances_of_other_pairs_Å": {"Ni–Ni": 3.23}, "lowest_mixture_of_other_formulas": [{"formula": "NiCl2", "space_group": "R-3m", "share_of_atoms": 0.5, "formation_energy_eV_per_atom": -1.129, "structure_is_from": "the Materials Project"}, {"formula": "NiS2", "space_group": "Pa-3", "share_of_atoms": 0.5, "formation_energy_eV_per_atom": -0.46, "structure_is_from": "the Materials Project"}], "energy_above_that_mixture_meV_per_atom": 154}, "structure": {"origin_choice": 2, "cell": {"a": 3.229, "b": 4.827, "c": 6.89}, "sites": [["Ni", "2a", 0.25, 0.25, 0.1259], ["S", "2b", 0.25, 0.75, 0.0936], ["Cl", "2b", 0.25, 0.75, 0.646]], "relaxed_in": "r²SCAN+rVV10", "before_relaxation": {"source": "a calculated one, made by putting other elements into a structure from the Materials Project or the Crystallography Open Database and relaxing it with the learned potential PET-OMat", "space_group": "Pmmn", "origin_choice": 2, "cell": {"a": 3.266, "b": 4.814, "c": 7.927}, "sites": [["Ni", "2a", 0.25, 0.25, 0.1159], ["S", "2b", 0.25, 0.75, 0.0728], ["Cl", "2b", 0.25, 0.75, 0.6849]]}}, "notes_on_the_results": {"notes": ["Through its 4 S and 2 Cl, Ni shares edges with 6 Ni, and corners with 2 Ni (Ni–S–Ni 169°).", "The strongest bonds, judged by their lengths, form layers, and the shortest contact between those is Cl–Cl at 3.53 Å.", "The formation energy is relative to ferromagnetic fcc Ni, orthorhombic S₈ and Cl₂ molecules."]}, "run_times": {"relaxation_and_ground_state": ["r²SCAN+rVV10 single point, 22 runs: from 3 s (6 atoms, 320 k-points, light settings) to 61 s (12 atoms, 144 k-points, spin-polarised, light settings) on 4 vCPUs, summing to 7.0 min.", "r²SCAN+rVV10 single point (24 atoms, 96 k-points, spin-polarised, light settings): 3 s on one H100 GPU.", "r²SCAN+rVV10 single point (12 atoms, 144 k-points, spin-polarised, light settings): 9 s on 16 vCPUs (AMD EPYC).", "r²SCAN+rVV10 relaxation, 4 runs (6 atoms): from 22 s (360 k-points, 7 steps) to 1.7 min (770 k-points, 7 steps) on 4 vCPUs, summing to 3.0 min.", "r²SCAN+rVV10 relaxation, 2 runs (12 atoms, spin-polarised): 28 s (192 k-points, 7 steps) and 36 s (420 k-points, 3 steps) on 16 vCPUs.", "r²SCAN+rVV10 single point with band energies (12 atoms, 420 k-points, bands at 294 k-points, spin-polarised): 36 s on 16 vCPUs (AMD EPYC).", "Together these used 69 vCPU-minutes and 3 s of an H100."]}}